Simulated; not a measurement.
{"material": "amorphous Hf₆₉Si₃₁ oxide", "nominal_atomic_percent": {"Hf": 23.0, "O": 66.67, "Si": 10.33}, "how_its_cells_were_made": "The learned potential PET-MAD-S 1.6 cooled 6 melts of about 100 atoms (starting temperature 4000 to 4400 K) at 88 to 98 K/ps, with its pressure corrected to DFT's, to 45% of their starting temperature, and then to 300 K in a few ps. VASP, in r²SCAN+rVV10 without spin, then relaxed each glass's atoms and volume at 0 K. Springs kept the hot anions from pairing. So fast a quench leaves more disorder than a real glass has, and the composition may really crystallise or unmix.", "cell": "Number 6 of 6. One cell's values scatter about the glass's.", "atoms_in_the_cell": {"Hf": 23, "O": 66, "Si": 10}, "structure": {"method": "A learned potential's quench, last relaxed in r²SCAN+rVV10 by our DFT code.", "cubic_cell_side_angstrom": 10.71, "positions_angstrom": {"Hf": [[7.06, 0.01, 4.68], [1.08, 5.9, 6.12], [3.1, 3.76, 5.68], [0.06, 1.29, 5.88], [5.88, 0.73, 10.2], [8.03, 9.55, 7.68], [9.05, 3.86, 4.82], [2.68, 4.28, 2.68], [5.64, 8.04, 9.68], [2.86, 10.47, 9.14], [1.52, 2.69, 0.35], [7.66, 2.01, 7.24], [1.49, 9.46, 2.89], [0.09, 3.61, 8.14], [6.55, 4.18, 10.0], [8.51, 6.47, 2.01], [10.44, 0.31, 9.6], [10.15, 1.62, 2.62], [7.93, 6.24, 8.08], [4.23, 1.27, 2.84], [8.88, 7.28, 5.14], [0.11, 7.81, 8.73], [2.82, 5.66, 8.98]], "O": [[7.77, 8.95, 1.29], [1.48, 7.82, 7.08], [3.99, 2.36, 7.07], [6.81, 7.97, 7.94], [10.42, 6.0, 1.06], [9.46, 2.94, 6.77], [6.88, 9.98, 9.44], [6.71, 2.45, 0.79], [0.13, 10.01, 6.39], [6.76, 6.24, 9.71], [6.24, 4.05, 2.92], [1.71, 0.84, 10.41], [4.04, 7.13, 9.05], [7.19, 3.41, 5.56], [3.35, 10.46, 7.23], [9.4, 6.59, 9.65], [1.62, 7.57, 2.06], [1.2, 3.74, 6.51], [6.57, 2.27, 8.97], [4.54, 4.21, 9.07], [1.5, 7.06, 10.11], [8.94, 5.6, 3.68], [0.21, 7.6, 5.03], [4.08, 1.53, 9.49], [2.2, 5.13, 0.81], [6.29, 1.55, 3.31], [0.51, 1.56, 8.12], [8.67, 1.11, 5.41], [10.56, 2.71, 4.39], [6.64, 6.5, 2.46], [6.19, 9.34, 3.43], [8.54, 0.11, 2.96], [9.81, 5.4, 6.0], [0.91, 3.06, 2.19], [5.61, 0.04, 1.37], [3.35, 2.6, 1.42], [5.4, 8.15, 0.95], [4.11, 5.61, 2.84], [5.36, 4.9, 0.68], [4.9, 4.66, 5.6], [4.46, 9.78, 9.87], [6.67, 0.32, 6.73], [8.01, 9.09, 5.55], [2.96, 10.57, 2.37], [10.47, 9.69, 1.55], [2.15, 1.52, 5.63], [10.21, 1.54, 0.53], [0.1, 4.0, 10.24], [8.82, 0.77, 8.29], [0.72, 5.66, 8.19], [4.55, 0.61, 4.9], [2.94, 5.44, 7.01], [9.12, 8.12, 3.18], [2.17, 9.17, 4.76], [6.7, 4.58, 7.7], [9.44, 9.25, 9.21], [8.27, 4.85, 0.69], [8.8, 4.36, 9.01], [0.4, 0.29, 3.8], [7.27, 6.11, 5.87], [2.27, 3.4, 9.06], [1.14, 9.51, 9.16], [3.56, 2.92, 3.89], [9.28, 7.64, 7.22], [1.96, 5.03, 4.45], [8.52, 2.87, 2.88]], "Si": [[9.02, 9.47, 2.23], [3.79, 2.86, 8.65], [1.05, 8.8, 5.83], [1.28, 6.51, 0.92], [5.54, 5.35, 2.2], [6.97, 2.72, 2.39], [6.37, 4.74, 6.11], [3.53, 0.86, 6.11], [6.16, 9.24, 1.83], [9.57, 5.09, 10.4]]}}, "density": {"method": "The volume that VASP's r²SCAN+rVV10 gave after the learned potential's quench.", "known_error": "It was 4% from the measured density (root mean square) in 45 oxide glasses and dense films.", "g_per_cm3": 7.36}, "thermal_conductivity": {"method": "Calculated by the harmonic theory of Allen and Feldman, in r²SCAN+rVV10 without spin, by our plane-wave PAW DFT code. That relaxed the cell's atoms again at its volume, to 0.003 eV/Å, and found its force constants by perturbation theory, at 500 eV and Γ. They were interpolated to 4×4×4 wavevectors, with the long-ranged forces of the Born charges. A mode's diffusivity sums its couplings to the others by the heat flux, and we gave that sum's delta function a Gaussian's standard deviation of 1.3 meV, which is four spacings of the lower half of the modes. The modes have Bose–Einstein statistics, and the structure is frozen at every temperature. Anharmonicity, the long free paths of sound waves, any electrons' heat and a film's interfaces are left out.", "known_error": "It usually reads low, and it failed its check on films. For about 55 bulk oxide glasses at room temperature, it gave a median 0.8 of the measured value, and 0.65 to 1.1 for eight in ten. About a quarter of those were measured as diffusivities, which we multiplied by our own heat capacities. For 19 oxide and nitride films the median was 0.8 too, but that range was 0.5 to 1.6, and it predicted the changes between one laboratory's films no better than assuming none. In–Zn and In–Ga–Zn oxides read 0.45 to 0.75, and no oxide of Hf or Zr could be checked. Other temperatures are nearly unchecked, and the cold values can be much lower still, as Si₃N₄'s was at 100 K.", "at_300_k_w_per_m_k": 0.669, "along_x_y_and_z_at_300_k_w_per_m_k": [0.596, 0.747, 0.663], "by_temperature_w_per_m_k": {"100 K": 0.33, "150 K": 0.455, "200 K": 0.549, "250 K": 0.618, "300 K": 0.669, "400 K": 0.735, "500 K": 0.774, "600 K": 0.798}}, "dielectric_response": {"method": "Perturbation theory in r²SCAN+rVV10 by our DFT code, on a shifted 2×2×2 mesh, with the ions' part from the harmonic modes at Γ. One soft mode can dominate that part in a cell.", "known_error": "These weren't themselves checked against measurements. In 356 oxide cells both constants were a median 2% above those of a method in VASP, whose static constant erred by about 25% against measured oxides. That one was 1.6 to 1.8 times too high for five of nine films with much La or Zr, and only 0.4 to 0.6 of the four highest measured constants, those of Nb₂O₅, SrTa₂O₆, LaLuO₃ and a bismuth borate.", "electronic_dielectric_constant": 3.72, "static_dielectric_constant": 14.0, "mean_born_charges_e": {"Hf": 4.82, "O": -2.2, "Si": 3.47}}, "run_times": ["r²SCAN+rVV10 relaxation, perturbation theory with a field and Allen–Feldman sums in our DFT code (99 atoms): 846 s on 16 vCPUs (AMD EPYC)."]}